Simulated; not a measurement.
{"formula": "TiNbO4", "space_group": "Imm2", "property": "a calculation that gave no result", "of": {"calculation": "magnetocrystalline anisotropy", "settings": {"functional": "r2SCAN", "self-consistent": false}}, "method": {"name": "magnetocrystalline anisotropy, for the crystal as relaxed in r²SCAN+U (U = 1.4 eV on Ti)", "program": "dft"}, "notes": ["The remaining notes are on the crystal's structure and ground state.", "r²SCAN+U can choose the wrong magnetic order, or give one to a crystal that really has none.", "A U can give moments to a compound with one d electron that really has none, as it does the metal SrVO₃, and VO₂, whose ions really pair.", "With a U, an order of the d orbitals can distort a crystal far more than it really does."], "caution": "The crystal's structure or ground state is in some doubt; see the notes after the results.", "structure": {"cell": {"a": 3.847, "b": 3.952, "c": 9.916}, "sites": [["Ti", "2a", 0, 0, 0], ["Nb", "2b", 0, 0.5, 0.2441], ["O", "2a", 0, 0, 0.2104], ["O", "2a", 0, 0, 0.7863], ["O", "2b", 0, 0.5, 0.0481], ["O", "2b", 0, 0.5, 0.4526]], "relaxed_in": "r²SCAN+U (U = 1.4 eV on Ti)", "starting_structure": "a calculated one from the Alexandria database"}, "ground_state": {"method": "r²SCAN+U", "program": "dft", "energy_above_hull_meV_per_atom": 40, "magnetic_order": "ferromagnetic", "kind_of_order_is_decided_in_this_method": false}, "notes_on_the_results": {"notes": ["The anisotropy is not settled, since the spins' response to spin–orbit coupling could not be solved.", "The remaining notes are on the crystal's structure and ground state.", "The crystal's relaxation began in space group I-4m2 with 6 atoms in the primitive cell, and didn't keep that symmetry.", "The crystal lies 40 meV per atom above another structure of this formula, one from Alexandria in space group C2/m.", "The magnetic order is undecided, since the lowest states are too close to rank with confidence.", "The crystal comes out as a metal with its U, which suits insulators: a U favours moments, and an order of charges or orbitals that would open a gap can be missed."]}, "run_times": {"this_calculation": ["r²SCAN single point with force-theorem magnetic anisotropy, stopped by an error (6 atoms, 512 k-points, spin-polarised): 35 s on 16 vCPUs (AMD EPYC)."]}}